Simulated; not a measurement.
{"formula": "Fe3Si", "space_group": "Fm-3m", "property": "sound speeds, the Debye temperature, and rough estimates of the thermal conductivity", "method": {"name": "Christoffel's equation for sound, starting from the crystal as relaxed in revPBE+D3", "program": "dft", "run_in": "revPBE+D3", "by_quantity": ["Debye temperature, longitudinal speed of sound, transverse speed of sound: revPBE+D3, from the elastic constants"], "in_general": "The elastic constants, from strained cells in the ground state's own method, give the speeds and the Debye temperature. Cahill's model gives the conductivity of a glass, and Slack's formula a rough one for the crystal, with no scattering calculated and the anharmonicity guessed from Poisson's ratio. In our test on 51 measured crystals, with r²SCAN's elastic constants, Slack's was typically off by a factor of 2.6, either way. The ground state's own program gives the stresses. Our own scripts fit the elastic constants to them, and apply the published formulas."}, "structure": {"cell": {"a": 5.529}, "sites": [["Fe", "4a", 0, 0, 0], ["Fe", "8c", 0.25, 0.25, 0.25], ["Si", "4b", 0.5, 0.5, 0.5]], "relaxed_in": "revPBE+D3", "starting_structure": "a measured one from the Crystallography Open Database"}, "values": {"longitudinal_sound_speed_of_a_polycrystal_in_km/s": 7.03, "shear_sound_speed_of_a_polycrystal_in_km/s": 3.88, "Debye_mean_of_the_sound_speeds_in_km/s": 4.25, "highest_sound_speed_in_any_direction_in_km/s": 7.68, "lowest_sound_speed_in_any_direction_in_km/s": 2.9, "acoustic_impedance_of_a_polycrystal_in_MRayl": 54.0, "Debye_temperature_from_the_elastic_constants_in_K": 577, "least_lattice_thermal_conductivity_at_300_K_by_Cahill's_model_in_W/(m_K)": 1.35, "lattice_thermal_conductivity_at_300_K_by_Slack's_formula_in_W/(m_K)": null}, "notes_on_the_results": {"notes": ["Sound, from the elastic constants by the DFT code's revPBE+D3: in a polycrystal 7.03 km/s lengthwise and 3.88 in shear, from a bulk modulus of 225 GPa, a shear modulus of 116 GPa and a density of 7.69 g/cm³. Its acoustic impedance is 54.0 MRayl.", "The three waves' speeds in km/s are 6.36, 4.73 and 4.73 along a. Over all directions they range from 2.90 to 7.68.", "Debye temperature: 577 K, from a mean speed of 4.25 km/s, which is over the single crystal's directions and weights the slowest waves most.", "Cahill's model gives 1.35 W/(m K) at 300 K for the conductivity that its lattice would have as a glass, which is roughly the least that it could have.", "In revPBE+D3 it is a metal, whose electrons carry and scatter heat, so Slack's estimate is left out."]}, "run_times": {"this_calculation": ["revPBE+D3 relaxation in a fixed cell for the elastic constants, 3 runs (4 atoms, 19×19×19 k-mesh, spin-polarised): from 7 s (1 step) to 52 s (3 steps) on 16 vCPUs, summing to 99 s."]}}